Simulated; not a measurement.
{"formula": "Cr2B3", "space_group": "Cmcm", "property": "electric field gradients and quadrupole couplings", "method": {"name": "r²SCAN", "program": "dft", "known_error": "In our tests on 74 crystals, none a known magnet or with a U, 83 quadrupole couplings lay typically 10% from the measured ones, but small ones can be far off, and in four salts with nearly degenerate d orbitals Fe's Mössbauer splittings were mostly 1.6 to 3 times too large."}, "notes": ["The gradients are for atoms at rest. Vzz is the tensor's principal value of largest size. A coupling is the size of eQVzz/h, for the isotope's tabulated quadrupole moment Q (Stone, IAEA, INDC(NDS)-0833, 2021). A site's number counts its element's sites in the structure's order.", "The gradients are those of the magnetic state, whose order, uneven filling of the orbitals or slight distortion can give a site a gradient or an asymmetry that the structure's symmetry forbids. Where it makes a site's atoms differ, the largest is given. An NQR line leaves out the hyperfine field of that order, which would split it.", "The remaining notes are on the crystal's structure and ground state.", "r²SCAN puts the magnetic metals Cr, Fe and Co too low in energy beside many of their compounds, so one that has been made can seem unstable, most of all where that element is among its competing phases.", "r²SCAN can give a metal moments that are too large, or that the real one lacks, and can choose the wrong order."], "caution": "Some of these results are doubtful; see the notes after them.", "values": {"sites": {"Cr1": {"Vzz_1e21_V_per_m2": 0.89, "asymmetry": 0.66, "isotope": "53Cr", "quadrupole_coupling_size_MHz": 3.23, "highest_NQR_line_MHz": 1.73}, "Cr2": {"Vzz_1e21_V_per_m2": -2.83, "asymmetry": 0.88, "isotope": "53Cr", "quadrupole_coupling_size_MHz": 10.3, "highest_NQR_line_MHz": 5.76}, "B1": {"Vzz_1e21_V_per_m2": -0.33, "asymmetry": 0.45, "Vzz_axis": "towards a neighbouring B", "isotope": "11B", "quadrupole_coupling_size_MHz": 0.319, "highest_NQR_line_MHz": 0.165}, "B2": {"Vzz_1e21_V_per_m2": 0.55, "asymmetry": 0.13, "Vzz_axis": "along a", "isotope": "11B", "quadrupole_coupling_size_MHz": 0.539, "highest_NQR_line_MHz": 0.27}, "B3": {"Vzz_1e21_V_per_m2": -0.15, "asymmetry": 0.17, "Vzz_axis": "at 18° to its shortest bond (to B)", "isotope": "11B", "quadrupole_coupling_size_MHz": 0.147, "highest_NQR_line_MHz": 0.074}}}, "structure": {"cell": {"a": 3.011, "b": 18.015, "c": 2.935}, "sites": [["Cr", "4c", 0, 0.0731, 0.25], ["Cr", "4c", 0, 0.7964, 0.25], ["B", "4c", 0, 0.3813, 0.25], ["B", "4c", 0, 0.4762, 0.25], ["B", "4c", 0, 0.6722, 0.25]], "relaxed_in": "r²SCAN", "starting_structure": "a measured one from the Crystallography Open Database"}, "ground_state": {"method": "r²SCAN", "program": "dft", "energy_above_hull_meV_per_atom": 12, "magnetic_order": "antiferromagnetic"}, "notes_on_the_results": {"notes": ["By Löwdin's projections, B1's p orbital along the axis of Vzz holds 0.88 electrons, and the two across it 0.88 each on average; B2's p orbital along the axis of Vzz holds 0.88 electrons, and the two across it 0.88 each on average; B3's p orbital along the axis of Vzz holds 0.85 electrons, and the two across it 0.89 each on average. These counts move charge from anions to cations, so they compare only between sites with like neighbours, and to about 0.03 electron. So small an imbalance says little about the gradient.", "At Cr1 and Cr2, a coarser mesh of k-points may change the gradient by up to a quarter, or by 0.04 × 10²¹ V/m² where it is small.", "Where the asymmetry is near 1, Vzz's sign and axis say little.", "The remaining notes are on the crystal's structure and ground state.", "In its magnetic order, a distortion strains the crystal by up to 0.2% and shifts atoms by up to 0.01 Å, which is averaged out in the structure that is given."]}, "run_times": {"this_property": ["r²SCAN single point with electric field gradients, 2 runs (20 atoms, spin-polarised): 1.9 min (640 k-points) and 2.2 min (1,440 k-points) on 16 vCPUs.", "r²SCAN single point (20 atoms, 640 k-points, spin-polarised): 1.9 min on 16 vCPUs (AMD EPYC).", "Together these used 97 vCPU-minutes."]}}